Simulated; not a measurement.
{"formula": "La4O4Se2S", "space_group": "Amm2", "property": "piezoelectric response", "method": {"name": "r²SCAN, from the Berry phases and stresses of strained cells, the Born charges and the vibrations at Γ, at 0 K", "program": "dft", "known_error": "In our tests of r²SCAN on three crystals like wurtzite, d₃₃ was 2 to 20% from the measured one, and a soft crystal's coefficients, or those whose electrons' and atoms' parts largely cancel, can be much further off."}, "notes": ["The coefficients are the independent ones of one domain, in Voigt's notation, with x along a and y in the plane of a and b. e is for a held strain, and d for a free crystal. Both change sign in the inverted crystal.", "The remaining notes are on the crystal's structure and ground state.", "The gap in r²SCAN is typically 20 to 30% too narrow, by our tests."], "structure": {"cell": {"a": 8.497, "b": 4.082, "c": 13.141}, "sites": [["La", "2a", 0, 0, 0], ["La", "2b", 0.5, 0, 0.0249], ["La", "4c", 0.2326, 0, 0.6913], ["O", "2a", 0, 0, 0.5889], ["O", "2b", 0.5, 0, 0.6232], ["O", "4c", 0.2415, 0, 0.0948], ["Se", "4c", 0.3543, 0, 0.3633], ["S", "2a", 0, 0, 0.3149]], "relaxed_in": "r²SCAN", "starting_structure": "a calculated one, made by putting other elements into a structure from the Materials Project or the Crystallography Open Database and relaxing it with the learned potential PET-OMat"}, "values": {"largest_longitudinal_e_C_per_m2": 0.94, "largest_longitudinal_d_pC_per_N": 29.0, "largest_shear_d_pC_per_N": 73.6, "size_of_hydrostatic_d_pC_per_N": 1.0, "largest_longitudinal_g_mV_m_per_N": 98.4, "largest_thickness_coupling_k2_percent": 3.0, "largest_shear_thickness_coupling_k2_percent": 19.2, "largest_clamped_film_e31f_C_per_m2": 1.63, "largest_harvesting_figure_GPa": 8.4, "e_C_per_m2": {"e15": 1.11, "e24": -0.05, "e31": 0.2, "e32": -0.08, "e33": 0.07}, "d_pC_per_N": {"d15": 73.6, "d24": -1.1, "d31": 1.6, "d32": -1.0, "d33": 0.4}, "elastic_constants_GPa": {"C11": 142, "C12": 48.4, "C13": 49.8, "C22": 174, "C23": 60.2, "C33": 120, "C44": 45.1, "C55": 15.0, "C66": 46.9}}, "ground_state": {"method": "r²SCAN", "program": "dft", "energy_above_hull_meV_per_atom": 2, "magnetic_order": "none"}, "notes_on_the_results": {"notes": ["The longitudinal e is largest in size along (x, y, z) = (0.81, 0.00, 0.58), at +0.94 C/m². Of that, +0.06 comes from the electrons with the atoms held, and +0.88 from the atoms' shifts, to which the vibration at 46 cm⁻¹ (67% Se and 21% La, by kinetic energy) gives +0.70.", "A plate's most nearly longitudinal thickness vibration has a coupling k² of up to 3.0%, with the plate's normal along (x, y, z) = (0.71, 0.00, 0.70). Along it, the static permittivity with the cell held is 26.3, and the stiffness against stretching is 106 GPa. A shear thickness vibration's k² is up to 19.2%, with the normal along a. Its motion is along (x, y, z) = (0.00, 0.00, 1.00), with an e of 1.11 C/m² in size and a stiffness at zero field of 15.0 GPa. The static permittivity along that normal is 38.7.", "In a film that its substrate holds in the plane, the transverse coefficient e₃₁,f, which is the charge on its faces for a stretch in the plane, is up to 1.63 C/m² in size, with the film's normal along (x, y, z) = (0.91, 0.00, 0.41). With that normal, e₃₁,f is −1.63 C/m² for a stretch along (x, y, z) = (−0.41, 0.00, 0.91), against −0.68 for one across that. Of the −1.63, −0.11 comes from the electrons with the atoms held, and −1.52 from the atoms' shifts, to which the vibration at 46 cm⁻¹ (67% Se and 21% La, by kinetic energy) gives −1.36. The harvesting figure e₃₁,f²/ε is up to 8.4 GPa, with the normal along (x, y, z) = (0.86, 0.00, 0.50), where e₃₁,f is 1.59 C/m² in size and the film's relative permittivity is 34.3.", "In size, the largest longitudinal d is 29.0 pC/N, along (x, y, z) = (0.81, 0.00, 0.58). The largest voltage coefficient g of a plate with electrodes on its faces, which is d over the free crystal's permittivity, both along its normal, is 98.4 mV m/N, along (x, y, z) = (0.69, 0.00, 0.73). The largest shear coefficient of any cut is 73.6 pC/N in size, with the field along a, and the shear in a plane that contains the field. The hydrostatic coefficient, which is the polarisation that an equal pressure on all sides gives, is 1.0 pC/N in size. For a field along the polar axis, in whichever sense gives the larger result, the least of the three principal strain coefficients is −1.0 pC/N."]}, "run_times": {"this_property": ["r²SCAN DFPT Γ-point phonons, permittivity and Born charges with their ground state (11 atoms, 80 k-points, further k-points of its own for the field's response): 61 s on 16 vCPUs (AMD EPYC).", "r²SCAN single point with Berry-phase polarisation (11 atoms, 256 k-points): 51 s on 4 vCPUs (AMD EPYC).", "r²SCAN single point with Berry-phase polarisation, 6 runs (11 atoms, 256 k-points): 11 to 21 s each on 16 vCPUs (AMD EPYC), summing to 1.8 min.", "Together these used 48 vCPU-minutes."]}}